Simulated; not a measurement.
{"formula": "KMnPO4·H2O", "space_group": "Pmn2_1", "property": "relaxed structure and formation energy", "method": {"name": "r²SCAN+U (U = 1.7 eV on Mn)", "program": "dft", "known_error": "On oxides and halides with a U in our tests, it missed measured formation enthalpies by 0.03 eV per atom and volumes by 1% on average. Its competing phases and elements may have used one too. Put on one zero, their energies agreed within 0.13 meV per atom in nine of ten, but about one magnetic run in fifty ended in another state."}, "notes": ["A learned potential took the relaxation's first steps, and DFT finished it. No distortion of lower symmetry was looked for, except any that an order of spins or orbitals brings, so the crystal may be unstable against one.", "The hull is built from a list of measured and predicted phases of these elements, in the same method. Most of those were relaxed by a learned potential and then loosely by DFT, which in a few left the potential's cell as it was.", "The energies of the metals with a U, and of O₂, F₂ and Cl₂, each have a shift that is fitted to measured formation enthalpies.", "The formation energy leaves out zero-point energy, which matters with so much hydrogen.", "A label such as O1 counts that element's sites, in the structure's order.", "The formation energy is relative to bcc K, Mn's fitted energy, H₂ molecules, black P (measured enthalpies usually start from red P or else from white P, which lies higher) and O₂'s fitted energy.", "Our list of phases has no other structure of this formula, so none was compared.", "In our tests on oxides of divalent Mn or Ni, the gap in r²SCAN with a U was mostly too narrow, by up to 1.8 eV.", "r²SCAN+U can choose the wrong magnetic order, or give one to a crystal that really has none."], "caution": "Some of these results are doubtful; see the notes after them.", "structure": {"cell": {"a": 5.687, "b": 8.326, "c": 4.864}, "sites": [["K", "2a", 0, 0.0398, 0], ["Mn", "2a", 0, 0.481, 0.111], ["H", "4b", 0.1363, 0.2977, 0.5564], ["P", "2a", 0, 0.7202, 0.546], ["O", "2a", 0, 0.2853, 0.4362], ["O", "2a", 0, 0.6845, 0.8547], ["O", "2a", 0, 0.8998, 0.4934], ["O", "4b", 0.2175, 0.6378, 0.4055]], "relaxed_in": "r²SCAN+U (U = 1.7 eV on Mn)", "before_relaxation": {"source": "a calculated one from the Materials Project", "space_group": "Pmn2_1", "cell": {"a": 5.756, "b": 8.492, "c": 4.927}, "sites": [["K", "2a", 0, 0.0355, 0], ["Mn", "2a", 0, 0.4808, 0.1071], ["H", "4b", 0.1364, 0.2982, 0.5498], ["P", "2a", 0, 0.7172, 0.5405], ["O", "2a", 0, 0.2849, 0.4301], ["O", "2a", 0, 0.6813, 0.8476], ["O", "2a", 0, 0.8954, 0.4902], ["O", "4b", 0.217, 0.636, 0.3994]]}}, "values": {"formation_energy_eV_per_atom": -2.078, "energy_above_hull_meV_per_atom": 0, "band_gap_eV": 4.09, "gap_is_direct": false, "least_direct_gap_eV": 4.12, "density_g_per_cm3": 2.99, "volume_Å3_per_atom": 11.52, "magnetic_order": "antiferromagnetic", "kind_of_order_is_decided_in_this_method": true, "net_moment_μB_per_formula_unit": 0.0, "dimensions_of_bonding": 3, "is_polar": true, "nearest_neighbours_Å": {"H–O": 0.98, "P–O": 1.52, "Mn–O": 2.1, "K–O": 2.67}, "neighbours": {"K": "9 O at 2.67 to 3.42 Å [4 more O at 3.94 to 4.04 Å]", "Mn": "6 O at 2.10 to 2.30 Å [MnO₆ octahedron, angles 65 to 99°]", "H": "1 O at 0.98 Å, facing 1 O at 1.97 Å (O–H···O 152°)", "P": "4 O (1 at 1.52, 1 at 1.53 and 2 at 1.57 Å)", "O1": "2 H at 0.98 Å (105° apart), 1 Mn at 2.27 Å and 2 K at 2.95 and 3.42 Å", "O2": "1 P at 1.53 Å, 1 Mn at 2.10 Å (P–O–Mn 138°) and 1 K at 3.04 Å", "O3": "1 P at 1.52 Å and 4 K (1 at 2.67, 1 at 2.73 and 2 at 2.89 Å)", "O4": "1 P at 1.57 Å, 2 Mn at 2.13 and 2.30 Å and 1 K at 3.16 Å"}, "shortest_distances_of_other_pairs_Å": {"K–P": 3.46, "K–Mn": 3.71, "Mn–Mn": 3.76, "K–K": 3.8}, "lowest_mixture_of_other_formulas": [{"formula": "KMnPO4", "space_group": "P-1", "share_of_atoms": 0.7, "formation_energy_eV_per_atom": -2.489, "structure_is_from": "the Materials Project"}, {"formula": "H2O", "space_group": "Cmc2_1", "share_of_atoms": 0.3, "formation_energy_eV_per_atom": -1.094, "structure_is_from": "the Materials Project"}], "energy_above_that_mixture_meV_per_atom": -7}, "notes_on_the_results": {"notes": ["In a separate calculation of its elastic constants at 0 K, a strain lowered the structure's energy, so it came out mechanically unstable. These values are for it undistorted.", "The relaxed crystal is itself among the listed phases, one from the Materials Project, and the Materials Project or the COD lists a sample in its space group.", "Occupations of the d shells' natural orbitals, out of 1 for each spin, with U = 1.7 eV on Mn: Mn, majority 1.00 × 3, 0.99 × 2 and minority 0.08 × 2, 0.03, 0.02 × 2.", "The band gap is indirect, from the zone-boundary point k = (0, 0, 0.5) to Γ. The least direct gap lies at Γ. Here k is in the reciprocal axes of the conventional cell."]}, "run_times": {"relaxation_and_ground_state": ["r²SCAN+U single point, 10 runs (spin-polarised): from 13 s (20 atoms, 48 k-points, light settings) to 27 s (40 atoms, 18 k-points, light settings) on 4 vCPUs (AMD EPYC), summing to 3.3 min.", "r²SCAN+U single point, 8 runs (spin-polarised): from 12 s (40 atoms, 3×3×3 k-mesh, light settings) to 30 s (20 atoms, 180 k-points) on 16 vCPUs (AMD EPYC), summing to 2.2 min.", "r²SCAN+U relaxation (20 atoms, 36 k-points, spin-polarised, 7 steps): 16 s on 16 vCPUs (AMD EPYC).", "r²SCAN+U single point with band energies, 2 runs (20 atoms, 180 k-points, spin-polarised): 28 s (bands at 25 k-points) and 37 s (bands at 95 k-points) on 16 vCPUs (AMD EPYC).", "Together these used 69 vCPU-minutes."]}}